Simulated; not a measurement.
{"formula": "K3NbO2S2", "space_group": "Fmm2", "property": "relaxed structure and formation energy", "method": {"name": "r²SCAN+rVV10", "program": "dft"}, "notes": ["The hull is built from a list of measured and predicted phases of these elements, in the same method. Most of those were relaxed by a learned potential and then loosely by DFT, which in a few left the potential's cell as it was.", "In our tests the cohesive energies of 22 transition metals missed by 0.4 eV per atom on average, and a compound carries its elements' errors in proportion.", "A label such as K1 counts that element's sites, in the structure's order.", "The formation energy is relative to bcc K, bcc Nb, O₂ molecules and orthorhombic S₈.", "Our list of phases has no other structure of this formula, so none was compared.", "The gap in r²SCAN+rVV10 is typically 20 to 30% too narrow, by our tests."], "caution": "Some of these results are doubtful; see the notes after them.", "structure": {"cell": {"a": 9.75, "b": 10.279, "c": 7.901}, "sites": [["K", "4a", 0, 0, 0], ["K", "8b", 0.25, 0.25, 0.3316], ["Nb", "4a", 0, 0, 0.4428], ["O", "8d", 0.1484, 0, 0.3073], ["S", "8c", 0, 0.1925, 0.6021]], "relaxed_in": "r²SCAN+rVV10", "before_relaxation": {"source": "a calculated one, made by putting other elements into a structure from the Materials Project or the Crystallography Open Database and relaxing it with the learned potential PET-OMat", "space_group": "Fmm2", "cell": {"a": 9.426, "b": 10.292, "c": 9.418}, "sites": [["K", "4a", 0, 0, 0], ["K", "8b", 0.25, 0.25, 0.2306], ["Nb", "4a", 0, 0, 0.3725], ["O", "8d", 0.1536, 0, 0.2531], ["S", "8c", 0, 0.1981, 0.4981]]}}, "values": {"formation_energy_eV_per_atom": -1.946, "energy_above_hull_meV_per_atom": 36, "cohesive_energy_eV_per_atom": 4.62, "band_gap_eV": 3.4, "gap_is_direct": false, "least_direct_gap_eV": 3.54, "density_g_per_cm3": 2.57, "volume_Å3_per_atom": 24.74, "magnetic_order": "none", "dimensions_of_bonding": 3, "is_polar": true, "nearest_neighbours_Å": {"Nb–O": 1.8, "Nb–S": 2.35, "K–O": 2.76}, "neighbours": {"K1": "2 O at 2.83 Å (62° apart), 4 S (2 at 3.26 and 2 at 3.71 Å) and 1 Nb at 3.50 Å [2 more O at 3.75 Å]", "K2": "2 O at 2.76 Å (172° apart) and 4 S (2 at 3.09 and 2 at 3.30 Å)", "Nb": "2 O at 1.80 Å (107° apart) and 2 S at 2.35 Å [NbO₂S₂ tetrahedron, angles 107 to 115°]", "O": "1 Nb at 1.80 Å and 3 K (2 at 2.76 and 1 at 2.83 Å)", "S": "1 Nb at 2.35 Å and 6 K (5 at 3.09 to 3.30 and 1 at 3.71 Å)"}, "shortest_distances_of_other_pairs_Å": {"K–K": 3.78}, "lowest_mixture_of_other_formulas": [{"formula": "KNbO3", "space_group": "R3m", "share_of_atoms": 0.417, "formation_energy_eV_per_atom": -2.832, "structure_is_from": "the Materials Project"}, {"formula": "K3NbS4", "space_group": "Pnma", "share_of_atoms": 0.333, "formation_energy_eV_per_atom": -1.453, "structure_is_from": "the Materials Project"}, {"formula": "K2S", "space_group": "Fm-3m", "share_of_atoms": 0.25, "formation_energy_eV_per_atom": -1.27, "structure_is_from": "the Materials Project"}], "energy_above_that_mixture_meV_per_atom": 36}, "notes_on_the_results": {"notes": ["DFT reaches this structure both by itself and after a learned potential has taken the relaxation's first steps. No distortion of lower symmetry was looked for, except any that an order of spins or orbitals brings, so the crystal may be unstable against one.", "The crystal's relaxation moved far from the starting structure.", "No moments survive from a start with parallel spins.", "The band gap is indirect, from the zone-boundary point k = (0, 1, 0) to a point near k = (0, 0, 0.42). The least direct gap lies at the zone-boundary point k = (0, 0, 1). Here k is in the reciprocal axes of the conventional cell."], "on_the_method": {"known_error": "On compounds with a large volume per atom in our tests, it missed measured formation enthalpies by 0.06 eV per atom and volumes by 1.7% on average. Its competing phases and elements may have used any of our builds. Put on one zero, their energies agreed within 0.13 meV per atom in nine of ten, but about one magnetic run in fifty ended in another state."}}, "run_times": {"relaxation_and_ground_state": ["r²SCAN+rVV10 single point, 3 runs (8 atoms): from 17 s (6×6×6 k-mesh) to 22 s (4×4×4 k-mesh, spin-polarised) on 4 vCPUs (Intel Xeon), summing to 59 s.", "r²SCAN+rVV10 relaxation, 4 runs (8 atoms): from 10 s (4×4×4 k-mesh, 2 steps) to 33 s (4×4×4 k-mesh, 9 steps) on 4 vCPUs (Intel Xeon), summing to 80 s.", "r²SCAN+rVV10 single point with band energies, 2 runs (8 atoms, 4×4×4 k-mesh): 10 s (bands at 15 k-points) and 13 s (bands at 67 k-points) on 4 vCPUs.", "Together these used 11 vCPU-minutes."]}}